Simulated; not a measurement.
{"formula": "SrCaMnSe3", "space_group": "Cmcm", "property": "altermagnetism and spin splitting", "method": {"name": "r²SCAN+rVV10", "program": "dft", "known_error": "Its classing of a given order agreed with a second analysis for all 137 antiferromagnets in our tests, so it is as sure as the calculated order and structure."}, "notes": ["In the calculated order, spins are opposed in all of the Mn–Mn pairs at 4.17 Å and in none at 5.55 Å. The real crystal's pattern can be another.", "The remaining notes are on the crystal's structure and ground state.", "Without a U, the gap in r²SCAN+rVV10 of a compound with moments on an open d shell can be several times too narrow.", "r²SCAN+rVV10 can choose the wrong magnetic order, or give one to a crystal that really has none."], "structure": {"cell": {"a": 4.171, "b": 13.65, "c": 11.002}, "sites": [["Sr", "4c", 0, 0.2458, 0.25], ["Ca", "4a", 0, 0, 0], ["Mn", "4c", 0, 0.5268, 0.25], ["Se", "4c", 0, 0.9198, 0.25], ["Se", "8f", 0, 0.3598, 0.5739]], "relaxed_in": "r²SCAN+rVV10", "starting_structure": "a calculated one from the Open Quantum Materials Database"}, "values": {"is_altermagnet": false, "largest_spin_moment_within_a_sphere_μB": 4.12}, "ground_state": {"method": "r²SCAN+rVV10", "program": "dft", "energy_above_hull_meV_per_atom": 58, "magnetic_order": "antiferromagnetic"}, "notes_on_the_results": {"notes": ["It isn't an altermagnet, since a translation takes one spin's atoms to the other's, which makes the two spins' bands the same at every k-point. None of the orders that were searched is one."]}}